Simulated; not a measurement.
{"formula": "Rb2Y2PtO6", "space_group": "C2/m", "property": "effective masses", "method": {"name": "r²SCAN without spin–orbit coupling or phonons, as the bare bands' conductivity masses, averaged over each edge's carriers at 300 K", "program": "The DFT code and BoltzTraP2 26.3.1"}, "notes": ["A carrier's mass is the harmonic mean over directions.", "The distance to the next band is the least at one k-point, among the states within 0.1 eV of the edge.", "Spin–orbit coupling on its heavy atoms can change the masses markedly.", "Coordinates of k are in the reciprocal axes of the conventional cell.", "The remaining notes are on the crystal's structure and ground state.", "In our tests on compounds of Rh, Ir, Pd, Pt or Au with oxygen or a halogen, the gap in r²SCAN was typically 30 to 50% narrower than HSE06's, which may itself be too wide.", "With spin–orbit coupling a gap in r²SCAN is usually too narrow, so it needn't be nearer the real one than the gap without."], "caution": "Some of these results are doubtful; see the notes after them.", "values": {"electron_mass_mₑ": 6.1, "electron_masses_by_direction_mₑ": {"at 13° from the normal to the bc plane": 4.2, "along b": 6.6, "at 13° from c": 10}, "electron_density_of_states_mass_mₑ": 11, "effective_density_of_conduction_states_at_300_K_per_cm3": 8.7e+20, "conduction_bottom_at": "near k = (0.27, 0.84, 0.14)", "distance_to_the_next_conduction_band_eV": 0.0, "hole_mass_mₑ": 6.6, "hole_masses_by_direction_mₑ": {"at 6° from [10−1]": 4.3, "along b": 7.4, "at 4° from [101]": 12}, "hole_density_of_states_mass_mₑ": 9.9, "effective_density_of_valence_states_at_300_K_per_cm3": 7.8e+20, "valence_top_at": "zone-boundary point k = (0, 1, 0)", "distance_to_the_next_valence_band_eV": 0.0}, "structure": {"cell": {"a": 5.798, "b": 9.924, "c": 6.816, "beta": 105.21}, "sites": [["Rb", "4g", 0, 0.1639, 0], ["Y", "4h", 0, 0.3349, 0.5], ["Pt", "2c", 0, 0, 0.5], ["O", "4i", 0.2528, 0, 0.3334], ["O", "8j", 0.2047, 0.1557, 0.6651]], "relaxed_in": "r²SCAN", "starting_structure": "a calculated one from the Alexandria database"}, "ground_state": {"method": "r²SCAN", "program": "dft", "energy_above_hull_meV_per_atom": 67, "magnetic_order": "none"}, "notes_on_the_results": {"on_the_method": {"known_error": "We have no test on bands as narrow as its electrons' and holes', whose masses depend strongly on the functional, and whose real carriers often hop as small polarons."}}, "run_times": {"this_property": ["r²SCAN single point with band energies, 3 runs (11 atoms, 48 k-points): from 8 s (bands at 1 k-point) to 23 s (bands at 88 k-points) on 4 vCPUs (Intel Xeon), summing to 52 s.", "r²SCAN single point with band energies, 3 runs (11 atoms, 48 k-points): from 8 s (bands at 320 k-points) to 12 s (bands at 295 k-points) on 16 vCPUs (Intel Xeon), summing to 28 s.", "BoltzTraP2, band interpolation and Boltzmann transport (11 atoms, 5 bands, 430 irreducible k-points): 11 s on 4 vCPUs (AMD EPYC).", "Together these used 12 vCPU-minutes."]}}